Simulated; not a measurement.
{"formula": "BaTa2S6", "space_group": "C2/m", "property": "lattice thermal conductivity", "of": {"temperature_K": 300}, "method": {"name": "harmonic phonons by finite displacements in r²SCAN+rVV10", "program": "Our DFT code for the forces and phonopy 4.13 for the interpolation, with our own scripts for the force constants and sums", "known_error": "In our tests of r²SCAN, 11 of 136 crystals with a measured structure had an imaginary mode, and in 7 crystals whose lowest mode was at 20i to 73i cm⁻¹, VASP's lay within 9 cm⁻¹ of it."}, "notes": ["Wavevectors q are in the reciprocal axes of the conventional cell.", "The values leave out spin–orbit coupling.", "The remaining notes are on the crystal's structure and ground state.", "The gap in r²SCAN+rVV10 is typically 20 to 30% too narrow, by our tests."], "values": {"conductivity_W_per_m_K": null}, "structure": {"cell": {"a": 11.605, "b": 4.714, "c": 9.308, "beta": 110.54}, "sites": [["Ba", "2a", 0, 0, 0], ["Ta", "4i", 0.1742, 0, 0.6173], ["S", "4i", -0.0038, 0, 0.6685], ["S", "4i", 0.3126, 0, 0.451], ["S", "4i", 0.3105, 0, 0.861]], "relaxed_in": "r²SCAN+rVV10", "starting_structure": "a calculated one from the Alexandria database"}, "ground_state": {"method": "r²SCAN+rVV10", "program": "our DFT code", "energy_above_hull_meV_per_atom": 123, "magnetic_order": "none"}, "notes_on_the_results": {"notes": ["No conductivity was calculated, since the Boltzmann equation needs every phonon to be real.", "There are imaginary modes at 4 of the 6 wavevectors that were calculated. The lowest calculated mode is 45i cm⁻¹ at q = (1/2, 1/2, 1/2). It has 69% of its kinetic energy on Ba and 28% on S. Ba moves furthest. So the crystal would distort at 0 K, unless zero-point motion prevents it. Heat can make such a structure stable, which harmonic phonons can't show."]}, "run_times": {"this_property": ["Our DFT code, r²SCAN+rVV10 single point (9 atoms, 128 k-points): 27 s on 4 vCPUs (Intel Xeon).", "Our DFT code, r²SCAN+rVV10 single point, 80 runs: from 6 s (9 atoms, 128 k-points) to 40 s (18 atoms, 64 k-points) on 16 vCPUs, summing to 28 min.", "Our DFT code, r²SCAN DFPT permittivity and Born charges with their ground state (9 atoms, 72 k-points, further k-points of its own for the field's response): 24 s on 16 vCPUs (Intel Xeon).", "phonopy, phonon spectrum and thermal properties from given force constants (9 atoms): 2 s on 4 vCPUs (AMD EPYC).", "phonopy, phonon density of states from given force constants (9 atoms): 2 s on 4 vCPUs (AMD EPYC).", "Together these used 7.5 vCPU-hours."]}}